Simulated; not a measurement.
{"material": "amorphous Si₇₇Ge₂₃ oxide", "family": "silicate glasses and oxynitrides", "design": {"base": "Si", "second": "Ge", "second_percent": 23, "third": null, "third_percent": 0, "fourth": null, "fourth_percent": 0, "nitrogen": 0}, "nominal_atomic_percent": {"Ge": 7.67, "O": 66.67, "Si": 25.67}, "method": "One cell of this glass, which learned potentials quenched from the melt and DFT then relaxed. One cell's values scatter about the glass's. Springs kept the hot anions from pairing. So fast a quench leaves more disorder than a real glass has, and the composition may really crystallise or unmix. VASP then calculated the cells in r²SCAN+rVV10 at one k-point, without spin. A cell counts as relaxed if no force is over 0.15 eV/Å. A learned potential proposes how the ions follow a strain or a field, and directions in which it slides are pinned. That can leave one cell's modulus a fifth too high. The moduli are Voigt's averages, an upper bound. Neighbours are counted within 1.32 times the cation's usual distance to its three nearest anions, and their means are over the cations. The mean bond length averages each kind of bond's median. The formation energy is from the elements' crystals and molecules, whose runs had their own cutoff and k-meshes, with no correction. The electrons' responses are plain r²SCAN's. The spectrum is of independent electrons on a finer mesh, with the empty bands raised by HSE06's shift. Tauc's line is fitted where α is 30,000 to 100,000 per cm, and no gap is given where it ends well below the cells' lowest transitions. The index is at 633 nm, from ε∞ in a finite field, with that spectrum's dispersion.", "check_against_measurements": {"summary": "Against measurements on dense films and bulk glasses of oxides and oxynitrides, this method's mean error, and its root-mean-square error in a change, were: density 1% low and 5% (45 cases); Young's modulus 18% low and 21% (29 cases); index 1% high and 3% (34 cases); dielectric constant κ 3% low and 37% (76 cases); Tauc gap 13% low and 23% (31 cases, and 1 with no value). Over amorphous materials of all sorts, they were 1% high and 2% for 50 bond lengths, and 1% high and 13% for 53 coordination numbers. No formation energy or thermal conductivity was compared.", "properties": {"density": {"bar": "met", "least_change_taken_as_resolved": "12%"}, "Young's modulus": {"bar": "missed, with an error in a change of 21% (23% among films), against a bar of 11% and 64% for predicting no change", "least_change_taken_as_resolved": "26%"}, "refractive index": {"bar": "missed, with an error in a change of 4.1% among films, against a bar of 3.5% and 19% for predicting no change", "least_change_taken_as_resolved": "7%"}, "dielectric constant κ": {"bar": "missed, with an error in a change of 37% (45% among films), against a bar of 15% and 90% for predicting no change", "least_change_taken_as_resolved": "57%"}, "Tauc gap": {"bar": "missed, with an error in a change of 23%, against a bar of 9% and 39% for predicting no change", "least_change_taken_as_resolved": "26%"}, "mean bond length": {"bar": "missed, with an error in a change of 2.7% among films, against a bar of 2% and 22% for predicting no change", "least_change_taken_as_resolved": "4%"}, "mean coordination number": {"bar": "missed, with an error in a change of 13% (15% among films), against a bar of 10% and 69% for predicting no change", "least_change_taken_as_resolved": "17%"}}}, "atoms_in_the_cell": {"Ge": 8, "O": 68, "Si": 26}, "density_g_per_cm3": 2.611, "youngs_modulus_gpa": 61.523, "mean_coordination": 4.0, "mean_bond_length_angstrom": 1.649, "formation_energy_ev_per_atom": -2.693, "bulk_modulus_gpa": 43.919, "shear_modulus_gpa": 24.288, "failures": [], "structure_from_the_learned_potential": {"cubic_cell_side_angstrom": 11.525, "positions_angstrom": {"Ge": [[4.315, 3.696, 6.943], [4.36, 4.948, 9.825], [9.315, 1.874, 3.636], [7.499, 4.086, 6.806], [6.797, 6.645, 8.484], [4.609, 3.18, 0.804], [9.885, 4.525, 9.886], [2.25, 5.943, 6.622]], "O": [[1.712, 1.898, 2.186], [3.778, 11.009, 0.756], [6.013, 2.61, 1.651], [4.96, 0.337, 6.052], [10.228, 4.669, 8.145], [3.592, 3.785, 2.096], [4.274, 3.631, 8.676], [2.754, 9.508, 5.255], [0.856, 1.676, 4.637], [3.386, 9.342, 2.747], [1.28, 9.203, 10.01], [1.065, 8.355, 3.645], [7.552, 7.821, 0.439], [5.381, 8.966, 1.088], [8.282, 6.366, 3.226], [10.456, 7.129, 4.554], [1.347, 4.836, 7.651], [2.983, 8.465, 0.296], [7.557, 0.278, 6.233], [0.502, 8.917, 1.008], [6.853, 9.936, 10.532], [10.358, 1.189, 10.047], [1.328, 10.92, 3.316], [9.088, 5.728, 10.868], [9.241, 0.376, 2.797], [6.123, 9.601, 5.676], [9.704, 1.341, 5.222], [7.528, 10.385, 1.463], [6.157, 10.696, 8.124], [8.795, 3.198, 10.223], [0.143, 2.436, 8.059], [2.433, 9.987, 7.786], [6.175, 4.647, 3.398], [8.486, 2.7, 7.087], [7.744, 0.786, 9.525], [1.008, 6.772, 11.202], [6.164, 6.998, 4.634], [7.824, 2.705, 3.553], [2.732, 11.487, 9.962], [5.951, 3.386, 6.475], [5.281, 0.452, 10.273], [5.357, 2.204, 4.172], [6.88, 7.572, 7.036], [8.534, 1.163, 0.428], [10.548, 3.064, 3.333], [1.358, 4.411, 1.0], [3.636, 2.004, 11.477], [0.521, 11.377, 8.659], [0.558, 8.563, 6.224], [3.457, 2.453, 6.089], [3.273, 0.78, 4.073], [0.035, 4.435, 10.391], [2.722, 7.515, 7.221], [5.216, 4.406, 11.243], [10.024, 10.52, 0.759], [7.445, 5.027, 8.273], [9.82, 0.526, 7.608], [7.887, 5.084, 5.436], [8.277, 8.482, 4.768], [9.95, 8.156, 11.214], [1.393, 4.031, 3.622], [5.189, 6.386, 9.199], [1.294, 6.246, 5.209], [2.698, 5.118, 10.304], [3.804, 5.231, 6.313], [7.945, 7.545, 9.426], [11.312, 3.816, 5.822], [9.738, 8.44, 2.396]], "Si": [[6.306, 3.034, 3.193], [1.75, 10.498, 9.155], [3.848, 0.469, 10.999], [8.827, 1.204, 6.55], [8.842, 1.594, 10.425], [2.117, 8.921, 6.636], [4.294, 1.446, 5.107], [7.093, 5.736, 4.153], [2.141, 9.565, 3.737], [8.803, 11.386, 1.347], [6.858, 8.174, 5.535], [1.769, 0.936, 3.519], [11.005, 1.038, 8.572], [6.532, 11.226, 9.603], [1.287, 5.182, 11.099], [11.52, 3.931, 7.432], [3.864, 9.458, 1.223], [0.42, 7.578, 4.91], [6.205, 10.976, 6.529], [8.635, 7.282, 10.868], [10.42, 8.979, 1.016], [9.183, 7.639, 3.696], [0.25, 3.173, 4.415], [1.441, 8.317, 11.36], [6.831, 9.279, 0.495], [1.989, 3.531, 2.192]]}}, "structure_relaxed_by_dft": {"cubic_cell_side_angstrom": 11.513, "positions_angstrom": {"Ge": [[4.319, 3.691, 6.926], [4.365, 4.936, 9.813], [9.312, 1.877, 3.641], [7.504, 4.088, 6.792], [6.793, 6.648, 8.468], [4.615, 3.177, 0.806], [9.87, 4.524, 9.868], [2.25, 5.933, 6.619]], "O": [[1.712, 1.896, 2.183], [3.79, 11.008, 0.773], [6.013, 2.585, 1.654], [4.937, 0.34, 6.066], [10.213, 4.677, 8.127], [3.597, 3.784, 2.096], [4.277, 3.617, 8.663], [2.739, 9.51, 5.251], [0.855, 1.675, 4.634], [3.37, 9.323, 2.742], [1.253, 9.186, 9.989], [1.057, 8.337, 3.649], [7.547, 7.807, 0.438], [5.381, 8.958, 1.103], [8.269, 6.357, 3.204], [10.433, 7.117, 4.553], [1.355, 4.821, 7.653], [2.99, 8.475, 0.271], [7.537, 0.288, 6.217], [0.519, 8.906, 1.013], [6.851, 9.929, 10.53], [10.339, 1.189, 10.043], [1.309, 10.904, 3.306], [9.086, 5.734, 10.851], [9.242, 0.377, 2.805], [6.109, 9.598, 5.659], [9.703, 1.338, 5.224], [7.537, 10.365, 1.474], [6.158, 10.673, 8.116], [8.775, 3.201, 10.21], [0.125, 2.433, 8.052], [2.44, 9.979, 7.785], [6.163, 4.633, 3.395], [8.485, 2.698, 7.088], [7.724, 0.792, 9.521], [1.013, 6.76, 11.184], [6.148, 6.991, 4.614], [7.818, 2.702, 3.577], [2.709, 11.465, 9.978], [5.954, 3.391, 6.446], [5.262, 0.447, 10.253], [5.349, 2.183, 4.169], [6.868, 7.57, 7.016], [8.524, 1.166, 0.438], [10.541, 3.068, 3.328], [1.351, 4.4, 0.999], [3.629, 2.011, 11.459], [0.517, 11.363, 8.646], [0.557, 8.545, 6.229], [3.444, 2.455, 6.072], [3.264, 0.763, 4.064], [0.036, 4.423, 10.369], [2.721, 7.507, 7.221], [5.233, 4.395, 11.229], [10.032, 10.522, 0.761], [7.44, 5.025, 8.266], [9.793, 0.514, 7.611], [7.889, 5.096, 5.425], [8.259, 8.474, 4.746], [9.944, 8.167, 11.196], [1.405, 4.031, 3.624], [5.184, 6.383, 9.186], [1.283, 6.227, 5.21], [2.703, 5.1, 10.297], [3.81, 5.233, 6.303], [7.946, 7.55, 9.405], [11.299, 3.818, 5.816], [9.732, 8.437, 2.388]], "Si": [[6.299, 3.02, 3.197], [1.741, 10.484, 9.149], [3.837, 0.472, 10.995], [8.815, 1.2, 6.545], [8.822, 1.598, 10.421], [2.117, 8.913, 6.636], [4.279, 1.437, 5.101], [7.082, 5.73, 4.138], [2.127, 9.55, 3.731], [8.804, 11.376, 1.354], [6.84, 8.169, 5.514], [1.76, 0.93, 3.511], [10.982, 1.033, 8.567], [6.521, 11.212, 9.594], [1.287, 5.168, 11.084], [11.506, 3.929, 7.426], [3.864, 9.45, 1.223], [0.41, 7.56, 4.912], [6.191, 10.965, 6.521], [8.633, 7.286, 10.849], [10.423, 8.978, 1.016], [9.171, 7.627, 3.681], [0.256, 3.179, 4.412], [1.445, 8.305, 11.339], [6.828, 9.266, 0.504], [1.993, 3.53, 2.19]]}}, "run_times": ["melt and quench on the learned potential PET-MAD-S 1.6 (with VASP's single points, to correct its pressure), 6 runs (99 to 102 atoms): 7,265 to 12,249 s each on 4 vCPUs (AMD EPYC).", "r²SCAN+rVV10 relaxation in VASP, 6 runs (99 to 102 atoms): 469 to 1,661 s each on 16 vCPUs (AMD EPYC, Intel Xeon).", "r²SCAN response to a field in VASP, 4 runs (99 to 102 atoms): 1,469 to 5,940 s each on 16 vCPUs (AMD EPYC, Intel Xeon).", "r²SCAN response to a field in VASP (again, by damped steps, as the Born charges had missed their sum rule), 2 runs (102 atoms): 2,404 to 3,874 s each on 16 vCPUs (AMD EPYC).", "r²SCAN+rVV10 force constants in VASP, 4 runs (99 to 102 atoms): 943 to 1,497 s each on 16 vCPUs (AMD EPYC, Intel Xeon).", "r²SCAN+rVV10 elastic constants in VASP, 6 runs (99 to 102 atoms): 1,738 to 3,007 s each on 16 vCPUs (AMD EPYC, Intel Xeon).", "HSE06 levels in VASP, 4 runs (99 to 102 atoms): 208 to 281 s each on 16 vCPUs (AMD EPYC, Intel Xeon).", "r²SCAN optical spectrum in VASP, 4 runs (99 to 102 atoms): 490 to 808 s each on 16 vCPUs (AMD EPYC, Intel Xeon)."]}